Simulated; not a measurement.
{"formula": "Bi2OSe2", "space_group": "Ibam", "property": "Bader charges", "method": {"name": "r²SCAN, with Bader's analysis of the density", "program": "our DFT code", "known_error": "In our tests on over 100 crystals, our DFT code's and VASP's mean charges of an element differed by 0.01 e in the median, and by about 0.3 e at most, in perchlorates, where our DFT code's match a calculation with all the electrons."}, "notes": ["A Bader charge is not an oxidation state: in a salt it's usually smaller, and in an alloy it also counts how the atoms share the space.", "Our own script averages the atoms' charges, and gives any maximum of the density on a bond between two like atoms of a non-metal or metalloid to those atoms.", "The values leave out spin–orbit coupling.", "The remaining notes are on the crystal's structure and ground state.", "Without spin–orbit coupling, the gap in r²SCAN of a compound of Pb, Bi or Po can be far wider than the real one, as it is in PbTe and Bi₂Te₃.", "With spin–orbit coupling a gap in r²SCAN is usually too narrow, so it needn't be nearer the real one than the gap without."], "caution": "The crystal's structure or ground state is in some doubt; see the notes after the results.", "values": {"mean_charges_e": {"Bi": 1.45, "O": -1.23, "Se": -0.84}, "mean_basin_volumes_Å3": {"Bi": 22.6, "O": 13.0, "Se": 31.5}}, "structure": {"cell": {"a": 7.041, "b": 11.72, "c": 5.87}, "sites": [["Bi", "8j", 0.2162, 0.0893, 0], ["O", "4a", 0, 0, 0.25], ["Se", "8j", 0.1518, 0.3676, 0]], "relaxed_in": "r²SCAN", "starting_structure": "a calculated one from the Alexandria database"}, "ground_state": {"method": "r²SCAN", "program": "our DFT code", "energy_above_hull_meV_per_atom": 102, "magnetic_order": "none"}, "notes_on_the_results": {"notes": ["The remaining notes are on the crystal's structure and ground state.", "Another structure of this formula, one from the Materials Project in space group P4/nmm, lies 72 meV per atom below the crystal."]}, "run_times": {"this_property": ["Our DFT code, r²SCAN single point with Bader charges (10 atoms, 160 k-points): 23 s on 4 vCPUs (AMD EPYC)."]}}